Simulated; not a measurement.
{"formula": "SrLa3Ge8", "space_group": "P-4m2", "property": "orbital make-up of the electronic states", "method": {"name": "r²SCAN, with Löwdin's projections of the states", "program": "our DFT code", "known_error": "In our tests on 61 crystals, our DFT code and VASP agreed within 0.05 eV on a centre and 1 point on a share nine times in ten, but another choice of orbitals often changes a share by 10 to 60% of itself, and typically moves a centre by 0.1 eV, or by 0.3 for an early metal's d and 0.7 for a metal's p."}, "notes": ["Our DFT code projects the states on free atoms' orbitals, made orthogonal by Löwdin's method, and our own script averages over energy, so counts and shares are approximate.", "A shell's centre is the mean energy of the middle 80% of its filled states, over all its element's atoms, and its marks are the means around their 10% and 90% points. Its count includes its share of the bonds, so a formally empty shell has one too.", "Energies are from the Fermi level, and states are counted down to −12 eV, or −17 for La 5d, Ge 4s and Ge 4p. A shell may have gaps between its marks, so its centre is a mean and needn't be a level. Weight in a distant band can pull a mark far out, and the centre too.", "Densities of states are of both spins, and are converged to about 5%, except beside narrow peaks and in dips. Those at the Fermi level are averaged over about 0.1 eV, so beside a steep edge they take in its tail.", "The rest of the states lies in shells that aren't named, such as most elements' outer s, or in no orbital, as between the atoms. Most metals' empty p shells aren't projected on, so their neighbours' counts and shares take in part of that weight.", "The empty d shell of Sr is projected on for the shares, and not for the counts.", "The d shells of Sr and La are wide enough to take in part of the neighbours' states, so their weight in the filled states and at the Fermi level can be too high.", "The f shell of La is empty in the free atom, so its count is mixed in from other states, and its weight in the filled states and at the Fermi level depends much on the projection."], "structure": {"cell": {"a": 4.425, "c": 14.985}, "sites": [["Sr", "1a", 0, 0, 0], ["La", "1c", 0.5, 0.5, 0.5], ["La", "2g", 0, 0.5, 0.2516], ["Ge", "2e", 0, 0, 0.4173], ["Ge", "2f", 0.5, 0.5, 0.0857], ["Ge", "2g", 0, 0.5, 0.6643], ["Ge", "2g", 0, 0.5, 0.8287]], "relaxed_in": "r²SCAN", "starting_structure": "a calculated one, made by putting other elements into a structure from the Materials Project or the Crystallography Open Database and relaxing it with the learned potential PET-OMat"}, "values": {"filled_shells": {"La 5d": {"electrons_per_atom": 2.1, "centre_eV": -2.47, "lower_mark_eV": -8.4, "upper_mark_eV": -0.5}, "La 4f": {"electrons_per_atom": 0.2, "centre_eV": -1.49, "lower_mark_eV": -5.5, "upper_mark_eV": -0.2}, "Ge 4s": {"electrons_per_atom": 1.4, "centre_eV": -8.7, "lower_mark_eV": -11.3, "upper_mark_eV": -2.4}, "Ge 4p": {"electrons_per_atom": 2.8, "centre_eV": -3.34, "lower_mark_eV": -8.1, "upper_mark_eV": -1.0}}, "states_at_the_fermi_level_per_eV_per_atom": 0.45, "mean_states_per_eV_per_atom_in_ranges_from_the_fermi_level": {"−1.5 to 0 eV": 0.4, "−0.3 to 0 eV": 0.39, "0 to 0.3 eV": 0.46, "0 to 1.5 eV": 0.59}, "shares_at_the_fermi_level_percent": {"Ge 4p": 37, "La 5d": 30, "Ge 4s": 16, "La 4f": 7, "Sr 4d": 6, "the rest": 4}, "states_at_the_fermi_level_per_eV_per_atom_of_its_element": {"Sr 4d": 0.31, "La 5d": 0.54, "La 4f": 0.13, "Ge 4s": 0.11, "Ge 4p": 0.25}}, "ground_state": {"method": "r²SCAN", "program": "our DFT code", "energy_above_hull_meV_per_atom": 26, "magnetic_order": "none"}, "notes_on_the_results": {"notes": ["Within 1.5 eV of the Fermi level the density of states, per eV and atom and averaged over about 0.1 eV, is highest (0.94) at +1.40 eV. Within 1.5 eV of the Fermi level it is lowest (0.33) at −0.30 eV."]}, "run_times": {"this_property": ["Our DFT code, r²SCAN single point with density of states, 2 runs (12 atoms, 192 k-points, 1,125-point k-mesh for the density of states): 45 to 51 s each on 16 vCPUs (AMD EPYC).", "Of these, the runs added for the analysis of the shells (methods run: r²SCAN) used 14 vCPU-minutes.", "Of these, the runs added for the analysis of the Fermi level (methods run: r²SCAN) used 12 vCPU-minutes.", "A calculation may also rest on runs that weren't added for it."]}}